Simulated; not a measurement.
{"property": "binding energies and charge levels of a defect pair", "host": "silicon", "formula": "Si", "space_group": "Fd-3m", "defect": "As on a site of Si next to an interstitial Cl", "symbol": "As_Si–Cl_i", "method": "The defects' values and the gaps are calculated by DFT, and not measured. The main ones are the hybrid HSE06's, with r²SCAN's beside them where those were obtained. The program is the DFT code, a plane-wave PAW code, at 420 eV, with one mean-value k-point in each supercell. In every functional the cell is held at r²SCAN's lattice, and the host's sites and the distances between them are r²SCAN's. At each charge r²SCAN relaxed many starts in the small cell (sites, bonds made or broken, spins and random moves), and the best of those in the main cell. HSE06 then relaxed the best few at the charges that might be stable, with further starts where a carrier might settle on one atom. In the main cell the lowest states' energies add r²SCAN's change from that k-point to a 2×2×2 mesh. Charged cells have Kumagai and Oba's correction (Phys. Rev. B 89, 195205), by our own code, with the static permittivity. Band edges are the perfect crystal's in the same functional, a hybrid's from a coarse mesh plus r²SCAN's change to a fine one, and they aren't shifted to the measured gap. As a check of the size, r²SCAN's lowest structures were relaxed again in the large cell. There is no spin–orbit coupling, dispersion term or vibrational energy. Each run's spin is collinear and fixed. Open shells with no net spin were tried only on dangling bonds in a covalent crystal, or where some moments had turned over by themselves. Holes on separate anions were mostly tried only with parallel spins, so their net spin is undecided.", "known_error": "Against 60 measured levels of pairs, most of them in Si and none a deep one in an oxide, this method's HSE06 missed by 0.09 eV on average and by at most 0.42, so close levels or spins may be in the wrong order, and 14 of the 60 came out metastable or at or beyond a band's edge. Against 18 measured binding energies HSE06 missed by 0.21 eV on average and by at most 0.74, nearly always binding too strongly. Other functionals' values weren't checked against measurements. Levels in wide-gap oxides and nitrides are probably less sure, since they move with the share of exact exchange. The large cell moved about 95% of r²SCAN's levels and bindings by 0.09 eV or less, though it tends to move a layered host's further. Searching 61 defects again, with three times the random moves, found a lower state in HSE06 for 5 of them, by 0.2 to 0.5 eV, and at 7 of 183 stable charges.", "definitions": "The two parts are nearest neighbours of their kinds of site, and an interstitial lies beside its partner or on an atom beside it. A binding energy is the separate parts' energy less the pair's, so it's positive where they attract. At a fixed charge the parts share it in the cheapest way that their counted states allow, which may leave a hole (h⁺) or an electron (e⁻) to the crystal. At a given Fermi level each has its own stable charge, and electrons come and go at that level. A neutral defect is the lowest of its neutral state and its charged ones with their carriers given to the crystal, at the band's edge or self-trapped. Each charge has the lowest sites, shape and spin that were found for it, so a level may join states on unlike sites. Levels are thermodynamic. Stable charges, structures and unlabelled values are HSE06's. A level at or just beyond an edge is of a localised state, and may lie inside the real gap, above all where HSE06's is too narrow. Another functional's values are for the same charges, from its own valence band, and may lie outside its own gap. They're left out where no such state was obtained in it, or its lowest isn't counted. A state isn't counted if a carrier has over 30% of its weight spread on the far half of the atoms, so shallow, hydrogen-like levels are missing, and such a donor or acceptor shows as charged across the gap. Nor is one in which the host breaks down at an extreme charge, by joining its anions with more holes than the parts bring or by further atoms leaving their sites, though most that have a milder charge's shape do count, as do most pairs with v_O at +2. Such states weren't searched in full. A state's energy is its cell's less the perfect cell's, with its electrons exchanged at the valence band's top and no reservoir for its atoms. Its nearest atoms are in Å from its middle. An atom's moment is the spin in its share of the cell, which can be a neighbour's dangling bond's. A small v is a vacancy.", "notes_with_values_in_HSE06_unless_they_name_another_method": [], "band_gap_eV": {"HSE06": 1.14, "r2SCAN": 0.77}, "binding_energies": {"at_fixed_charge": [{"reaction": "As_Si(+1) + Cl_i(+1) → As_Si–Cl_i(+2)", "binding_eV": {"HSE06": -0.33, "r2SCAN": -0.31, "r2SCAN_in_the_large_cell": -0.31}}, {"reaction": "As_Si(+1) + Cl_i(0) + e⁻ → As_Si–Cl_i(0)", "binding_eV": {"HSE06": 0.96}}], "by_fermi_level_in_HSE06": [{"fermi_level": "the valence band's top", "reaction": "As_Si(+1) + Cl_i(+1) → As_Si–Cl_i(+2)", "binding_eV": {"HSE06": -0.33}}, {"fermi_level": "mid-gap", "reaction": "As_Si(+1) + Cl_i(+1) + 2 e⁻ → As_Si–Cl_i(0)", "binding_eV": {"HSE06": -0.11}}, {"fermi_level": "the conduction band's bottom", "reaction": "As_Si(+1) + Cl_i(0) + e⁻ → As_Si–Cl_i(0)", "binding_eV": {"HSE06": 0.96}}], "between_neutral_defects_in_HSE06": {"binding_eV": {"HSE06": 0.96}, "with_their_carriers_in_the_crystal": ["As_Si(+1)"]}}, "stable_charges_in_HSE06": [2, 0], "charge_transition_levels": [{"transition": "(+2/0)", "above_valence_band_eV": {"HSE06": 0.46, "r2SCAN": 0.24, "r2SCAN_in_the_large_cell": 0.23}, "below_conduction_band_in_HSE06_eV": 0.68}], "levels_of_metastable_charges_between": [{"transition": "(+2/+1)", "above_valence_band_eV": {"HSE06": 0.61, "r2SCAN": 0.32}, "below_conduction_band_in_HSE06_eV": 0.54}, {"transition": "(+1/0)", "above_valence_band_eV": {"HSE06": 0.32, "r2SCAN": 0.15}, "below_conduction_band_in_HSE06_eV": 0.82}], "parts_alone": {"As_Si": {"stable_charges_in_HSE06": [1], "charge_transition_levels": []}, "Cl_i": {"stable_charges_in_HSE06": [1, 0], "charge_transition_levels": [{"transition": "(+1/0)", "above_valence_band_eV": {"HSE06": 1.07}, "below_conduction_band_in_HSE06_eV": 0.07}]}}, "states": [{"method": "HSE06, with r²SCAN's change to the finer mesh in its energy", "charge": 2, "stable_for_fermi_levels_eV": [0.0, 0.46], "net_spin_μB": 0, "structure": "One Cl lies between the sites, with 2 Si at 2.13 to 2.15 Å. One As lies on a 4-fold site of Si, with 4 Si at 2.38 to 2.45 Å. Those two atoms are 3.18 Å apart. Of the host's other atoms, these have drawn apart: Si–Si from 2.36 to 3.95 Å.", "energy_eV": {"HSE06": -5299.696}, "of_which_Kumagai_Oba_correction_eV": 0.562, "nearest_atoms": ["Cl -1.36 -0.27 0.78", "As 1.36 0.27 -0.78", "Si 0.26 -1.56 0.31", "Si -1.98 0.78 2.55", "Si 2.70 -1.13 -2.16", "Si 2.60 1.69 0.75", "Si -0.22 1.68 -2.01", "Si -3.13 1.90 0.80", "Si -1.48 -2.64 -0.88", "Si -2.88 -1.06 -1.99", "Si -4.26 0.33 -0.61"]}, {"method": "HSE06, with r²SCAN's change to the finer mesh in its energy", "charge": 1, "stable_for_fermi_levels_eV": null, "net_spin_μB": 1, "structure": "One Si lies between the sites, with 1 Cl at 2.28 Å, 2 Si at 2.31 to 2.37 Å and 1 As at 2.43 Å. One Cl lies between the sites, with 2 Si at 2.13 to 2.28 Å. One As lies on a 4-fold site of Si, with 4 Si at 2.37 to 2.43 Å. A 4-fold site of Si is empty, 1.07 Å from the Si, 1.31 Å from the Cl and 2.55 Å from the As. Its largest moments, in μB, are 0.29 on Si.", "energy_eV": {"HSE06": -5299.089}, "of_which_Kumagai_Oba_correction_eV": 0.18}, {"method": "HSE06, with r²SCAN's change to the finer mesh in its energy", "charge": 0, "stable_for_fermi_levels_eV": [0.46, 1.14], "net_spin_μB": 0, "structure": "One Cl lies between the sites, with 1 Si at 2.06 Å. One As lies between the sites, with 6 Si at 2.37 to 2.93 Å and 1 Cl at 2.71 Å. A 4-fold site of Si is empty, 1.24 Å from the Cl and 1.54 Å from the As. Those two atoms are 2.71 Å apart.", "energy_eV": {"HSE06": -5298.767}, "of_which_Kumagai_Oba_correction_eV": 0, "nearest_atoms": ["Cl -0.87 0.42 0.88", "As 0.89 -0.64 -0.89", "Si -1.82 1.99 1.82", "Si 1.47 1.58 -1.48", "Si -1.34 -1.29 -1.51", "Si 1.51 -1.30 1.34", "Si 2.82 0.21 -2.82", "Si 0.01 -2.64 -2.85", "Si 2.85 -2.64 -0.02", "Si -2.96 0.30 2.95", "Si 1.38 -1.16 -4.11", "Si 4.11 -1.16 -1.38"], "next_state_found": {"method": "HSE06", "higher_by_eV": {"HSE06": 0.3}, "net_spin_μB": 0, "structure": "One Si lies between the sites, with 1 As at 2.33 Å, 3 Si at 2.40 to 2.44 Å and 1 Cl at 2.73 Å. One Cl lies between the sites, with 1 Si at 2.09 Å. One As lies between the sites, with 3 Si at 2.33 to 2.36 Å. A 4-fold site of Si is empty, 1.78 Å from the Si, 3.60 Å from the Cl and 1.15 Å from the As. A 4-fold site of Si is empty, 1.38 Å from the Si, 1.38 Å from the Cl and 2.18 Å from the As. The two empty sites are 2.36 Å apart."}}], "search": {"charges_tried": [-2, -1, 0, 1, 2, 3, 4], "r2SCAN_relaxations_in_the_small_cell": 437, "r2SCAN_relaxations_in_the_main_cell": 40, "HSE06_relaxations": 10}, "host_crystal": {"lattice": "relaxed in r²SCAN", "primitive_cell_Å": ["0.0000 2.7221 -2.7221", "-2.7221 -2.7221 0.0000", "0.0000 2.7221 2.7221"], "atoms_Å": ["Si -2.0415 0.6805 -2.0416", "Si -0.6805 2.0416 2.0416"], "static_permittivity_in_r2SCAN_xx_yy_zz": [11.7, 11.7, 11.7], "supercells": {"small": {"atoms": 64, "nearest_image_Å": 10.9}, "main": {"atoms": 216, "nearest_image_Å": 16.3, "matrix": [[-3, -6, -3], [-3, 0, 3], [-3, 0, -3]], "k_point": [0.23, -0.23, -0.25]}, "large": {"atoms": 512, "nearest_image_Å": 21.8}}}, "run_times": ["search of many r²SCAN relaxations, four at a time, in the small cell, 11 runs (64 to 65 atoms): 393 to 1,844 s each on 16 vCPUs (AMD EPYC).", "r²SCAN relaxation, in the main cell, 41 runs: 70 to 575 s each on 8 vCPUs (AMD EPYC, Intel Xeon).", "HSE06 band edges, in the primitive cell (2 atoms): 7 s on 32 vCPUs (AMD EPYC).", "r²SCAN band edges, in the primitive cell, 2 runs (2 atoms): 6 to 14 s each on 32 vCPUs (AMD EPYC).", "HSE06 relaxation, in the main cell, 11 runs: 7 to 23 s each on one H100.", "r²SCAN single point, in the main cell on 2×2×2 k-points, 10 runs: 87 to 269 s each on 16 vCPUs (AMD EPYC).", "r²SCAN single point, in the main cell, 4 runs: 62 to 161 s each on 8 vCPUs (AMD EPYC).", "r²SCAN relaxation, in the large cell: 113 s on 32 vCPUs (AMD EPYC).", "r²SCAN relaxation, in the large cell, 2 runs: 10 s each on one H100."]}